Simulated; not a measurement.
{"formula": "AgCuInGaTe4", "space_group": "I-4", "property": "lattice thermal conductivity", "of": {"temperature_K": 600}, "method": {"name": "the phonons' Boltzmann equation with three-phonon, four-phonon and isotope scattering, and wave-like tunnelling between branches, on forces from r²SCAN+rVV10", "program": "The DFT code, phono3py 4.13 and FourPhonon 1.3, with our own scripts for the force constants", "known_error": "In our tests near 300 K, some in PBEsol, crystals that were too anharmonic for this method or had imaginary modes came out at 0.3 to 4 times the measured value."}, "notes": ["Ag and Cu are ordered here on sites with like surroundings, over which a real sample may mix them at random. The conductivity is the ordered model's. Scattering by disorder is left out, so the disordered alloy's may be several times lower, above all where it mixes unlike masses.", "Wavevectors q are in the reciprocal axes of the conventional cell.", "The values leave out spin–orbit coupling.", "The remaining notes are on the crystal's structure and ground state.", "r²SCAN+rVV10 puts Cu's and Ag's filled d levels too high, so such a compound's gap is typically 0.6 to 1.1 eV too narrow, and can close.", "With spin–orbit coupling a gap in r²SCAN+rVV10 is usually too narrow, so it needn't be nearer the real one than the gap without."], "caution": "Some of these results are doubtful; see the notes after them.", "values": {"conductivity_W_per_m_K": null}, "structure": {"cell": {"a": 6.256, "c": 12.25}, "sites": [["Ag", "2a", 0, 0, 0], ["Cu", "2c", 0, 0.5, 0.25], ["In", "2d", 0, 0.5, 0.75], ["Ga", "2b", 0, 0, 0.5], ["Te", "8g", 0.2241, 0.2581, 0.3744]], "relaxed_in": "r²SCAN+rVV10", "starting_structure": "a calculated one from the Materials Project"}, "ground_state": {"method": "r²SCAN+rVV10", "program": "dft", "energy_above_hull_meV_per_atom": 5, "magnetic_order": "none"}, "notes_on_the_results": {"notes": ["The conductivity isn't settled, since in displacements as large as thermal motion's at 600 K the cubic forces are 31.3% of the harmonic ones, and we trust force constants of the lattice at rest only up to 30%. Its phonons' widths are on average 5.2% of their frequencies. The fitted force constants give no imaginary phonon.", "The solution itself came to 1.56 W/(m K), as a mean over directions. That and the figures below may be far off, and count as no values. In our tests, crystals that were too anharmonic mostly came out at 0.4 to 0.9 times their measured conductivities, but CuI at 4 times. The force constants were fitted to the forces in 178 randomly displaced supercells, with Born charges found by perturbation theory with r²SCAN.", "By direction, the solution came to 1.60 W/(m K) in the plane of a and b, and 1.47 along c.", "The heat capacity is 1.37 MJ/(m³ K). In displacements as large as classical thermal motion's, the cubic forces are 31% of the harmonic ones. The strongest bonds set that figure, which says little of a loosely held atom. Over all the modes, most of which carry little heat, the phonons' widths are on average 5.2% of their frequencies, and would be 2.8% without four-phonon scattering. Four-phonon collisions make 31% of the scattering of those that carry the heat.", "Half of the heat is carried by phonons below 21 cm⁻¹, and nine tenths below 64, in a spectrum that reaches 211 and whose widest gap runs from 179 to 199. Half is carried by free paths of over 56 nm, in modes that hold 0.41% of the heat capacity. Half is carried by phonons that are faster than 1.8 km/s, and half by those that live longer than 32 ps. These medians follow whichever modes still carry the heat, so more scattering can raise them.", "By frequency, in steps of 10 cm⁻¹ from zero, the shares of the heat are 7, 40, 21, 10, 6, 4, 3, 2 and 2%, with 4% above 90. By branch, counted from the lowest at each wavevector, the first 6 carry 33, 28, 18, 2, 4 and 3%, and the other 18 together 13%.", "These are the 8 modes with the largest shares of the heat on this mesh of 1,210 wavevectors, each with its number of equivalent wavevectors, its frequency, speed and lifetime, and their joint share: branch 3 at q = (1/11, 0, 0), ×4, 16 cm⁻¹, 3.3 km/s, 70 ps, 5.4%; branch 1 at q = (1/11, 0, 0), ×4, 10 cm⁻¹, 2.0 km/s, 180 ps, 5.2%; branch 2 at q = (1/11, 0, 0), ×4, 10 cm⁻¹, 1.9 km/s, 160 ps, 4.3%; branch 2 at q = (1/11, 0, 1/5), ×8, 16 cm⁻¹, 2.0 km/s, 70 ps, 3.7%; branch 3 at q = (0, 0, 1/5), ×2, 18 cm⁻¹, 3.2 km/s, 81 ps, 3.5%; branch 1 at q = (1/11, 0, 1/5), ×8, 10 cm⁻¹, 1.4 km/s, 140 ps, 3.4%; branch 3 at q = (1/11, 1/11, 0), ×4, 25 cm⁻¹, 3.5 km/s, 34 ps, 2.5%; branch 3 at q = (1/11, 0, 1/5), ×8, 26 cm⁻¹, 3.4 km/s, 17 ps, 2.5%. The modes nearest Γ also stand for the longer waves that the mesh misses, so their shares, and those of the lowest frequencies, depend on the mesh. The four-phonon rates are sampled at random, so the lifetime and share of a mode that is scattered mostly that way can be far off.", "It would be 50% higher without four-phonon scattering, the same with one isotope of each element, and 1% lower by relaxation times, which treat every collision as resisting the flow. Tunnelling between modes gives 8% of it, or 0.12 W/(m K), which is left out of the shares of the heat above. Our own correction for the longest sound waves, which phono3py's mesh samples poorly, gives 15% of the conductivity. In grains of 100 nm, whose walls scatter every phonon, it is 0.97 W/(m K), or 62% as much. Of the heat in those grains, tunnelling aside, half is carried below 30 cm⁻¹ and nine tenths below 80, and the lowest three branches carry 64%. With the bulk crystal's tunnelling, the conductivity within such a grain is 1.00 W/(m K) along a, 1.00 along b and 0.90 along c. Tunnelling isn't calculated again for the mean values without four-phonon scattering, with one isotope of each element and in grains, but is held at 0.12 W/(m K).", "By the fitted force constants, the lowest optical mode at Γ is 37 cm⁻¹, moving the atoms mostly perpendicular to c, with 44% of its kinetic energy on Te, 33% on Ag and 13% on In; and the lowest mode of the waves that double the cell, at q = (1/2, 1/2, 0), is 30 cm⁻¹, moving the atoms mostly perpendicular to c, with 49% of its kinetic energy on Te and 40% on Ag. Under 40 cm⁻¹ the fit can be off by tens of cm⁻¹, and can hide a weak instability.", "At 600 K its phonons are strongly damped. Heat then also shifts their frequencies, which is left out, and can change the value by a third or more.", "A separate calculation of its harmonic spectrum, by frozen waves, found no imaginary mode at its own wavevectors."]}, "run_times": {"this_property": ["Drawing of randomly displaced supercells: 2 s on 4 vCPUs (AMD EPYC).", "r²SCAN+rVV10 single point, 162 runs: from 9 s (32 atoms, 2×2×2 k-mesh) to 34 s (40 atoms, 9 k-points) on 16 vCPUs (AMD EPYC), summing to 43 min.", "r²SCAN+rVV10 single point, 20 runs (24 atoms, 9 k-points): 25 to 37 s each on 4 vCPUs (AMD EPYC), summing to 11 min.", "r²SCAN DFPT permittivity and Born charges with their ground state (8 atoms, 144 k-points, further k-points of its own for the field's response): 2.1 min on 16 vCPUs (AMD EPYC).", "phono3py and FourPhonon, phonon Boltzmann transport with three-phonon scattering and randomly sampled four-phonon processes, after a fit of force constants to given forces (8 atoms, 1,210 three-phonon q-points): 2.5 min on 16 vCPUs (Intel Xeon).", "Together these used 13 vCPU-hours."]}}